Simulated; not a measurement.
{"formula": "Y5Sb4", "space_group": "P6_3/mcm", "property": "plasma frequency and Fermi velocity", "method": {"name": "r²SCAN+rVV10", "program": "The DFT code and BoltzTraP2 26.3.1", "known_error": "In our tests on 28 metals, its plasma frequencies missed the measured ones by 13% in the median and were mostly too high, most of all in the magnets Fe and FeSn, at 1.7 and 2.6 times the measured."}, "notes": ["BoltzTraP2 interpolated the bands from 264 irreducible k-points. The sums over the Fermi surface are at 300 K, without spin–orbit coupling. The plasma frequency is Drude's, unscreened. All electrons are taken to have one mean free path λ, which isn't calculated. Correlations that make electrons heavier are left out.", "These are the figures of the magnetic order that is given, and can change much with that order."], "caution": "The crystal's structure or ground state is in some doubt; see the notes after the results.", "structure": {"cell": {"a": 9.275, "c": 6.46}, "sites": [["Y", "4d", "1/3", "2/3", 0], ["Y", "6g", 0.2724, 0, 0.25], ["Sb", "2b", 0, 0, 0], ["Sb", "6g", 0.609, 0, 0.25]], "relaxed_in": "r²SCAN+rVV10", "starting_structure": "a calculated one from the Alexandria database"}, "values": {"plasma_frequency_eV": 2.4, "rms_fermi_velocity_1e5_m_per_s": 2.82, "resistivity_times_mean_free_path_1e-16_ohm_m2": 28.5, "lowest_plasma_frequency_eV": 2.0, "highest_plasma_frequency_eV": 3.04, "resistivity_times_mean_free_path_along_best_axis_1e-16_ohm_m2": 18.0, "resistivity_times_mean_free_path_along_worst_axis_1e-16_ohm_m2": 40.2, "spin_polarisation_of_current_percent": 23}, "ground_state": {"method": "r²SCAN+rVV10", "program": "dft", "energy_above_hull_meV_per_atom": 117, "magnetic_order": "ferromagnetic", "kind_of_order_is_decided_in_this_method": false}, "notes_on_the_results": {"notes": ["The plasma frequency is 2.00 eV in the ab plane and 3.04 along c, with a root mean square of 2.40.", "The resistivity times λ is 40.2 × 10⁻¹⁶ Ω m² in the ab plane and 18.0 along c, with a harmonic mean of 28.5.", "The mean plasma frequency is 1.88 eV for the majority spin and 1.49 eV for the minority spin, which add in squares. In these sums the two spins have 0.23 and 0.51 states per eV and atom, with root-mean-square velocities of 3.97 and 2.11 × 10⁵ m/s. With one relaxation time, the current's spin polarisation is 23%, in favour of the majority spin.", "The remaining notes are on the crystal's structure and ground state.", "The magnetic order is undecided, since the lowest states are too close to rank with confidence. DFT often gives a metal weak moments that the real one lacks, so this one's may not be real."]}, "run_times": {"this_property": ["r²SCAN+rVV10 single point with band energies, 7 runs (18 atoms, 288 k-points, spin-polarised): from 67 s (bands at 48 k-points) to 3.3 min (bands at 320 k-points) on 16 vCPUs (Intel Xeon), summing to 16 min.", "BoltzTraP2, band interpolation and Boltzmann transport, 4 runs (18 atoms): from 4 s (15 bands, 20 irreducible k-points) to 8 s (16 bands, 264 irreducible k-points) on 4 vCPUs (AMD EPYC), summing to 22 s.", "Together these used 4.3 vCPU-hours."]}}